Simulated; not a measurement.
{"formula": "Mg2ZrIn3", "space_group": "Cmmm", "property": "electric field gradients and quadrupole couplings", "method": {"name": "r²SCAN", "program": "dft", "known_error": "In our tests on 74 crystals, 83 quadrupole couplings of various elements lay typically 10% from the measured ones, and within 25% four times in five, though small ones can be far off."}, "notes": ["The gradients are for atoms at rest. Vzz is the tensor's principal value of largest size. A coupling is the size of eQVzz/h, for the isotope's tabulated quadrupole moment Q (Stone, IAEA, INDC(NDS)-0833, 2021). A site's number counts its element's sites in the structure's order.", "Spin–orbit coupling is left out, which can move the gradients at and beside In. In our tests it moved some heavy elements' by next to nothing, and Bi's in Bi₂Se₃ by over half."], "caution": "Some of these results are doubtful; see the notes after them.", "structure": {"cell": {"a": 4.442, "b": 13.585, "c": 4.317}, "sites": [["Mg", "4i", 0, 0.3324, 0], ["Zr", "2a", 0, 0, 0], ["In", "2c", 0.5, 0, 0.5], ["In", "4j", 0, 0.1673, 0.5]], "relaxed_in": "r²SCAN", "starting_structure": "a calculated one from the Alexandria database"}, "values": {"sites": {"Mg": {"Vzz_1e21_V_per_m2": -0.59, "asymmetry": 0.79, "isotope": "25Mg", "quadrupole_coupling_size_MHz": 2.85, "highest_NQR_line_MHz": 0.78}, "Zr": {"Vzz_1e21_V_per_m2": -2.27, "asymmetry": 0.62, "isotope": "91Zr", "quadrupole_coupling_size_MHz": 9.66, "highest_NQR_line_MHz": 2.72}, "In1": {"Vzz_1e21_V_per_m2": 16.6, "asymmetry": 0.56, "Vzz_axis": "along b", "isotope": "115In", "quadrupole_coupling_size_MHz": 311, "highest_NQR_line_MHz": 50.4}, "In2": {"Vzz_1e21_V_per_m2": 8.02, "asymmetry": 0.82, "Vzz_axis": "along a", "isotope": "115In", "quadrupole_coupling_size_MHz": 150, "highest_NQR_line_MHz": 23.5}}}, "ground_state": {"method": "r²SCAN", "program": "dft", "energy_above_hull_meV_per_atom": 7, "magnetic_order": "none"}, "notes_on_the_results": {"notes": ["By Löwdin's projections, In1's p orbital along the axis of Vzz holds 0.68 electrons, and the two across it 0.90 each on average; In2's p orbital along the axis of Vzz holds 0.82 electrons, and the two across it 0.98 each on average. These counts move charge from anions to cations, so they compare only between sites with like neighbours, and to about 0.03 electron. In our tests such counts followed large changes of a gradient, but not always those of about 10%.", "At Mg and Zr, a coarser mesh of k-points may change the gradient by up to a quarter, or by 0.04 × 10²¹ V/m² where it is small.", "Where the asymmetry is near 1, Vzz's sign and axis say little."]}, "run_times": {"this_property": ["r²SCAN single point with electric field gradients, 2 runs (6 atoms): 12 s (1,536 k-points) and 18 s (3,200 k-points) on 16 vCPUs (AMD EPYC).", "r²SCAN single point (6 atoms, 672 k-points): 22 s on 4 vCPUs (AMD EPYC).", "Together these used 9.5 vCPU-minutes."]}}